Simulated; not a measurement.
{"formula": "FeMo6Se8", "space_group": "P1", "property": "electric field gradients and quadrupole couplings", "method": {"name": "r²SCAN", "program": "dft", "known_error": "In our tests on 74 crystals, none a known magnet or with a U, 83 quadrupole couplings lay typically 10% from the measured ones, but small ones can be far off, and in four salts with nearly degenerate d orbitals Fe's Mössbauer splittings were mostly 1.6 to 3 times too large."}, "notes": ["The gradients are for atoms at rest. Vzz is the tensor's principal value of largest size. A coupling is the size of eQVzz/h, for the isotope's tabulated quadrupole moment Q (Stone, IAEA, INDC(NDS)-0833, 2021). A site's number counts its element's sites in the structure's order.", "The gradients are those of the magnetic state, whose order, uneven filling of the orbitals or slight distortion can give a site a gradient or an asymmetry that the structure's symmetry forbids. Where it makes a site's atoms differ, the largest is given. An NQR line leaves out the hyperfine field of that order, which would split it.", "The remaining notes are on the crystal's structure and ground state.", "r²SCAN's large moments can open a gap in a chalcogenide or pnictide of Fe, Co or Ni that is really a metal, as FeSe is, though a real gap may also be over twice as wide.", "r²SCAN can choose the wrong magnetic order, or give one to a crystal that really has none.", "r²SCAN puts the magnetic metals Cr, Fe and Co too low in energy beside many of their compounds, so this crystal's energy above the hull may be too high."], "caution": "Some of these results are doubtful; see the notes after them.", "values": {"sites": {"Fe": {"Vzz_1e21_V_per_m2": -4.85, "asymmetry": 0.46}, "Mo1": {"Vzz_1e21_V_per_m2": 5.31, "asymmetry": 0.46, "Vzz_axis": "at 77° to its shortest bond (to Se)", "isotope": "95Mo", "quadrupole_coupling_size_MHz": 2.82, "highest_NQR_line_MHz": 0.816}, "Mo2": {"Vzz_1e21_V_per_m2": 1.72, "asymmetry": 0.45, "Vzz_axis": "towards a neighbouring Se", "isotope": "95Mo", "quadrupole_coupling_size_MHz": 0.915, "highest_NQR_line_MHz": 0.265}, "Mo3": {"Vzz_1e21_V_per_m2": -2.0, "asymmetry": 0.97, "isotope": "95Mo", "quadrupole_coupling_size_MHz": 1.07, "highest_NQR_line_MHz": 0.283}, "Mo4": {"Vzz_1e21_V_per_m2": -4.04, "asymmetry": 0.51, "Vzz_axis": "towards a neighbouring Se", "isotope": "95Mo", "quadrupole_coupling_size_MHz": 2.15, "highest_NQR_line_MHz": 0.617}, "Mo5": {"Vzz_1e21_V_per_m2": 5.1, "asymmetry": 0.11, "Vzz_axis": "towards a neighbouring Se", "isotope": "95Mo", "quadrupole_coupling_size_MHz": 2.71, "highest_NQR_line_MHz": 0.812}, "Mo6": {"Vzz_1e21_V_per_m2": -5.01, "asymmetry": 0.28, "Vzz_axis": "towards a neighbouring Se", "isotope": "95Mo", "quadrupole_coupling_size_MHz": 2.66, "highest_NQR_line_MHz": 0.787}, "Se1": {"Vzz_1e21_V_per_m2": 7.51, "asymmetry": 0.5}, "Se2": {"Vzz_1e21_V_per_m2": -8.75, "asymmetry": 0.38}, "Se3": {"Vzz_1e21_V_per_m2": -5.51, "asymmetry": 0.95}, "Se4": {"Vzz_1e21_V_per_m2": 7.5, "asymmetry": 0.78}, "Se5": {"Vzz_1e21_V_per_m2": -8.19, "asymmetry": 0.61}, "Se6": {"Vzz_1e21_V_per_m2": -2.5, "asymmetry": 0.25}, "Se7": {"Vzz_1e21_V_per_m2": 13.7, "asymmetry": 0.62}, "Se8": {"Vzz_1e21_V_per_m2": -8.16, "asymmetry": 0.35}}}, "structure": {"cell": {"a": 6.803, "b": 6.827, "c": 6.912, "alpha": 92.22, "beta": 92.24, "gamma": 94.69}, "sites": [["Fe", "1a", 0, 0, 0], ["Mo", "1a", 0.1038, 0.0653, 0.3643], ["Mo", "1a", 0.2774, 0.7557, 0.4937], ["Mo", "1a", 0.3197, 0.0974, 0.7033], ["Mo", "1a", 0.4033, 0.9306, 0.1725], ["Mo", "1a", 0.4493, 0.2787, 0.3971], ["Mo", "1a", 0.6176, 0.9688, 0.5196], ["Se", "1a", 0.0775, 0.7125, 0.1673], ["Se", "1a", 0.142, 0.385, 0.5722], ["Se", "1a", 0.2626, 0.2576, 0.0616], ["Se", "1a", 0.4834, 0.7863, 0.8128], ["Se", "1a", 0.5843, 0.6473, 0.3105], ["Se", "1a", 0.6495, 0.2993, 0.7138], ["Se", "1a", 0.7441, 0.1383, 0.2049], ["Se", "1a", 0.9772, 0.8782, 0.6648]], "relaxed_in": "r²SCAN", "starting_structure": "a calculated one from the Alexandria database"}, "ground_state": {"method": "r²SCAN", "program": "dft", "energy_above_hull_meV_per_atom": 23, "magnetic_order": "antiferromagnetic"}, "notes_on_the_results": {"notes": ["By Löwdin's projections, Mo1's d orbitals hold 5.28 electrons, and dxy + dx²−y² − (dxz + dyz)/2 − dz² is +0.06, with z along the axis of Vzz; Mo5's d orbitals hold 5.20 electrons, and dxy + dx²−y² − (dxz + dyz)/2 − dz² is +0.06, with z along the axis of Vzz; Mo6's d orbitals hold 5.23 electrons, and dxy + dx²−y² − (dxz + dyz)/2 − dz² is −0.05, with z along the axis of Vzz. These counts move charge from anions to cations, so they compare only between sites with like neighbours, and to about 0.03 electron. A positive imbalance makes Vzz more positive, but uneven p orbitals, which aren't counted, often outweigh it.", "Where the asymmetry is near 1, Vzz's sign and axis say little.", "The remaining notes are on the crystal's structure and ground state.", "Learned potentials relaxed some other structures of this formula and put them higher, and DFT didn't calculate them, so one may still be lower."]}, "run_times": {"this_property": ["r²SCAN single point with electric field gradients (30 atoms, 144 k-points, spin-polarised): 32 min on 16 vCPUs (AMD EPYC).", "r²SCAN single point (30 atoms, 144 k-points, spin-polarised): 26 min on 16 vCPUs (Intel Xeon).", "Together these used 15 vCPU-hours."]}}